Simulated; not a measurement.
{"formula": "BiSBr", "space_group": "Pnma", "property": "band gap", "method": {"name": "HSE06, without phonons or spin–orbit coupling, but for the values that name the coupling", "program": "dft", "known_error": "In our tests on 56 compounds of Tl, Pb or Bi, HSE06 without spin–orbit coupling missed the measured gap by 0.5 eV on average, and was usually too wide."}, "notes": ["HSE06's band edges were sought on its k-mesh, at points where the ground state's bands lie at or near their edges, and where its own levels pointed to a narrower gap. So a place that symmetry doesn't fix is usually taken from those bands, and is only rough.", "The change that spin–orbit coupling makes to the gap is from HSE06 made self-consistent with it.", "In our tests on 16 gaps under 4 eV, HSE06 with the coupling was 0.2 eV narrower than measured on average, and it can be 1 eV narrower in an ionic crystal.", "Coordinates of k are in the reciprocal axes of the conventional cell."], "values": {"band_gap_eV": 2.67, "gap_type": "indirect", "valence_top_at": "near k = (0, 0.19, 0)", "conduction_bottom_at": "near k = (0.25, 0, 0.33)", "least_direct_gap_eV": 2.82, "least_direct_gap_at": "near k = (0.25, 0, 0.33)", "band_gap_with_spin_orbit_eV": 2.05, "least_direct_gap_with_spin_orbit_eV": 2.11}, "measured": ["Measured: band gap 1.95 eV (experimental value quoted from Springer Materials).", "Measured: optical gap 1.96 eV (optical absorption).", "Measured on BiSBr (Pnma): smallest direct gap 1.97 eV (nanostructure, diffuse reflectance).", "Measured on BiSBr (Pnma): smallest direct gap 2.03 eV (film, photothermal deflection spectroscopy)."], "structure": {"cell": {"a": 8.23, "b": 4.06, "c": 9.821}, "sites": [["Bi", "4c", 0.1366, 0.25, 0.132], ["S", "4c", 0.3344, 0.25, 0.4483], ["Br", "4c", 0.0106, 0.25, 0.6742]], "relaxed_in": "r²SCAN+rVV10", "starting_structure": "a calculated one from the Materials Project"}, "ground_state": {"method": "r²SCAN+rVV10", "program": "dft", "energy_above_hull_meV_per_atom": 0, "band_gap_eV": 2.27, "band_gap_with_spin_orbit_eV": 1.67, "magnetic_order": "none"}, "run_times": {"this_property": ["HSE06 single point with band energies, 2 runs (12 atoms): 15 s (32 k-points, bands at 5 k-points) and 15 s (12 k-points, bands at 3 k-points) on 16 vCPUs (AMD EPYC).", "HSE06+SOC single point with band energies (12 atoms, 12 k-points, bands at 3 k-points): 96 s on 16 vCPUs (AMD EPYC).", "Together these used 34 vCPU-minutes."]}}